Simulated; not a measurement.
{"formula": "FrHgCl2", "space_group": "I4mm", "property": "spin–orbit splittings at the band edges", "method": {"name": "r²SCAN with spin–orbit coupling", "program": "dft", "known_error": "In our tests on 11 semiconductors with no atom heavier than tellurium, r²SCAN's split-off energies were typically 5% under the measured ones (in Carrier and Wei, arXiv:cond-mat/0403409), while its gaps are usually too narrow, and its spin splittings have had only one test against measurement (Sakano et al., arXiv:1205.3005)."}, "notes": ["The bands, and so the gap, were made self-consistent with spin–orbit coupling, with no atom moved.", "Coordinates of k are in the reciprocal axes of the conventional cell.", "The remaining notes are on the crystal's structure and ground state.", "Nearly all the compounds of Fr from which the hull is built are copies of like elements' compounds, so a missing competing phase is likelier than usual."], "caution": "The crystal's structure or ground state is in some doubt; see the notes after the results.", "values": {"r²SCAN_gap_without_the_coupling_eV": 0.66, "r²SCAN_gap_with_the_coupling_eV": 0.59, "valence_top_at": "near k = (0.16, 0.16, 1)", "conduction_bottom_at": "near k = (0.08, 0, 1)", "valence_spin_splitting_meV": 74, "conduction_spin_splitting_meV": 41, "conduction_spin_splitting_coefficient_α_eV_Å": 0.31}, "structure": {"cell": {"a": 7.576, "c": 9.339}, "sites": [["Fr", "4b", 0, 0.5, 0], ["Hg", "2a", 0, 0, 0.1259], ["Hg", "2a", 0, 0, 0.8365], ["Cl", "8c", 0.243, 0.243, 0.7503]], "relaxed_in": "r²SCAN+rVV10", "starting_structure": "a guess, made by putting other elements into another crystal's structure, with its cell estimated from like compounds, by learned potentials and a fit to DFT's volumes"}, "ground_state": {"method": "r²SCAN+rVV10", "program": "dft", "energy_above_hull_meV_per_atom": 55, "magnetic_order": "none"}, "notes_on_the_results": {"notes": ["Without the coupling, neither edge is a threefold level that lies clear of the other bands, so no split-off energy is given.", "Spins at the valence edge: the band's two branches lie 74 meV apart. The edge lies 0.189 Å⁻¹ from the zone-boundary point k = (0, 0, 1), where time reversal makes them meet, and 165 meV higher than the band there. That is more than the splitting, so the edge has been moved by something else, and no linear coefficient describes it. Close to that point the band's branches part by 2αk, with α of 0.26 eV Å across [0 0 1] and next to nothing along it, which doesn't count as the edge's.", "Spins at the conduction edge: the band's two branches lie 41 meV apart. The edge lies 0.065 Å⁻¹ from the zone-boundary point k = (0, 0, 1), where time reversal makes them meet, and 12 meV lower than the band there. Near that point they part by 2αk, with a linear coefficient α of 0.31 eV Å across [0 0 1] and next to nothing along it. The spins circle round the point at right angles to k, in Rashba's pattern. Their component along any one axis makes up at most 50% of their squared length, with each direction of k weighted by its splitting squared. Rashba's pattern makes up 100% of the spins' squared length, with the same weights.", "The remaining notes are on the crystal's structure and ground state.", "At its size, the gap in r²SCAN+rVV10 is typically 20 to 40% too narrow, by our tests, and can be under half the real one."]}, "run_times": {"this_property": ["r²SCAN single point, 2 runs (8 atoms): 15 s (45 k-points) and 29 s (144 k-points) on 4 vCPUs (Intel Xeon).", "r²SCAN single point with band energies, 3 runs (8 atoms, 5×5×5 k-mesh): from 32 s (bands at 20 k-points) to 51 s (bands at 62 k-points) on 4 vCPUs (Intel Xeon), summing to 1.9 min.", "r²SCAN+SOC single point with band energies (8 atoms, 75 k-points, with a search for the band edges over many further k-points): 4.2 min on 16 vCPUs (Intel Xeon).", "Together these used 78 vCPU-minutes."]}}